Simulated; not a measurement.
{"formula": "AgSnSbTe3", "space_group": "P2_1/m", "property": "Mössbauer parameters", "of": {"nucleus": "119Sn"}, "method": {"name": "r²SCAN+rVV10", "program": "dft", "known_error": "In our tests its isomer shifts missed 27 measured ones by 0.12 mm/s on average, and its splittings were typically a quarter off, and too large for tin(II)."}, "notes": ["The parameters are for atoms at rest. Velocities are for the γ ray of 23.87 keV. The splitting has the sign of eQVzz, for the excited level's tabulated quadrupole moment Q of −132 mb (Stone, IAEA, INDC(NDS)-0833, 2021).", "The isomer shift is against CaSnO₃ or SnO₂, from the density at the nucleus by a straight line that is fitted to the measured shifts of 27 sites. How well it ranks similar crystals hasn't been tested.", "Spin–orbit coupling is left out, which can move the gradients at and beside Sn, Sb and Te. In our tests it moved some heavy elements' by next to nothing, and Bi's in Bi₂Se₃ by over half.", "The remaining notes are on the crystal's structure and ground state.", "r²SCAN+rVV10 puts Cu's and Ag's filled d levels too high, so such a compound's gap is typically 0.6 to 1.1 eV too narrow, and can close."], "structure": {"cell": {"a": 8.74, "b": 4.293, "c": 9.81, "beta": 101.67}, "sites": [["Ag", "2e", 0.0689, 0.25, 0.0848], ["Sn", "2e", 0.2038, 0.25, 0.7818], ["Sb", "2e", 0.6805, 0.25, 0.6323], ["Te", "2e", 0.0871, 0.25, 0.3733], ["Te", "2e", 0.5782, 0.25, 0.3327], ["Te", "2e", 0.7304, 0.25, 0.9831]], "relaxed_in": "r²SCAN+rVV10", "starting_structure": "a calculated one from the Alexandria database"}, "values": {"sites": {"Sn": {"isomer_shift_mm_per_s": 3.53, "quadrupole_splitting_mm_per_s": -0.53, "Vzz_1e21_V_per_m2": 6.31, "asymmetry": 0.23, "Vzz_axis": "along a"}}}, "ground_state": {"method": "r²SCAN+rVV10", "program": "dft", "energy_above_hull_meV_per_atom": 52, "magnetic_order": "none"}, "notes_on_the_results": {"notes": ["By Löwdin's projections, Sn's valence shell holds 1.90 s and 1.95 p electrons, of which the p orbital along the axis of Vzz holds 0.63 electrons, and the two across it 0.66 each on average. These counts move charge from anions to cations, so they compare only between sites with like neighbours, and to about 0.03 electron. In our tests an imbalance of under 0.2 electron followed the gradient poorly. In a few test crystals an s electron was worth about +3.6 mm/s of shift, and a p electron −0.4."]}, "run_times": {"this_property": ["r²SCAN+rVV10 single point with electric field gradients (12 atoms, 120 k-points): 11 s on 16 vCPUs (AMD EPYC).", "r²SCAN+rVV10 single point (12 atoms, 120 k-points): 18 s on 16 vCPUs (AMD EPYC).", "Together these used 7.7 vCPU-minutes."]}}